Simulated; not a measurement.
{"formula": "CsRbGd2S4", "space_group": "P-6m2", "property": "Bader charges", "method": {"name": "r²SCAN+rVV10, with Bader's analysis of the density", "program": "our DFT code", "known_error": "In our tests on over 100 crystals, our DFT code's and VASP's mean charges of an element differed by 0.01 e in the median, and by about 0.3 e at most, in perchlorates, where our DFT code's match a calculation with all the electrons."}, "notes": ["A Bader charge is not an oxidation state: in a salt it's usually smaller, and in an alloy it also counts how the atoms share the space.", "Our own script averages the atoms' charges, and gives any maximum of the density on a bond between two like atoms of a non-metal or metalloid to those atoms.", "The remaining notes are on the crystal's structure and ground state.", "The gap in r²SCAN+rVV10 is typically 20 to 30% too narrow, by our tests.", "r²SCAN+rVV10 can choose the wrong magnetic order, or give one to a crystal that really has none."], "values": {"mean_charges_e": {"Cs": 0.78, "Rb": 0.8, "Gd": 1.94, "S": -1.37}, "mean_basin_volumes_Å3": {"Cs": 35.2, "Rb": 27.5, "Gd": 16.9, "S": 32.6}}, "structure": {"cell": {"a": 4.094, "c": 15.633}, "sites": [["Cs", "1a", 0, 0, 0], ["Rb", "1d", "1/3", "2/3", 0.5], ["Gd", "2i", "2/3", "1/3", 0.2566], ["S", "2g", 0, 0, 0.3516], ["S", "2h", "1/3", "2/3", 0.1616]], "relaxed_in": "r²SCAN+rVV10", "starting_structure": "a calculated one from the Open Quantum Materials Database"}, "ground_state": {"method": "r²SCAN+rVV10", "program": "our DFT code", "energy_above_hull_meV_per_atom": 0, "magnetic_order": "antiferromagnetic"}, "run_times": {"this_property": ["Our DFT code, r²SCAN+rVV10 single point with Bader charges (16 atoms, 200 k-points, spin-polarised): 98 s on 16 vCPUs (Intel Xeon)."]}}